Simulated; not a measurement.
{"formula": "Ni3Si2O5(OH)4", "space_group": "P31m", "property": "orbital make-up of the electronic states", "method": {"name": "r²SCAN+U+rVV10 (U = 2.4 eV on Ni), with Löwdin's projections of the states", "program": "our DFT code", "known_error": "In our tests on eleven compounds of Cr to Ni, VASP's U, which acts on other orbitals than our DFT code's, gave the d states 1 to 9 points more of the valence edge, in one made the lowest empty state another band's, and moved the d states' centre up by up to 0.4 eV and the anion's p down by up to 0.6 in the five where those were compared, while another choice of orbitals often changes a share by 10 to 60% of itself."}, "notes": ["Our DFT code projects the states on free atoms' orbitals, made orthogonal by Löwdin's method, and our own script averages over energy, so counts and shares are approximate.", "A shell's centre is the mean energy of the middle 80% of its filled states, over all its element's atoms, and its marks are the means around their 10% and 90% points. Its count includes its share of the bonds, so a formally empty shell has one too.", "What a shell has below the lowest energy that is counted, as in the 2s bands of N, O and F, is left out, so its count can be short.", "Energies are from the valence-band top, and states are counted down to −12 eV. A shell may have gaps between its marks, so its centre is a mean and needn't be a level. Weight in a distant band can pull a mark far out, and the centre too.", "The U lowers the filled states of the shell that it acts on and raises the empty ones, so these figures depend on its size.", "The shares of the highest filled and the lowest empty state are means over any states that are degenerate with them. Those within 0.3 eV can differ, since a flatter band nearby can outweigh that state.", "The remaining notes are on the crystal's structure and ground state.", "In our tests on oxides of divalent Mn or Ni, the gap in r²SCAN with a U was mostly too narrow, by up to 1.8 eV.", "r²SCAN+U+rVV10 can choose the wrong magnetic order, or give one to a crystal that really has none."], "caution": "Some of these results are doubtful; see the notes after them.", "structure": {"cell": {"a": 5.285, "c": 7.191}, "sites": [["Ni", "3c", 0.3324, 0, 0], ["H", "1a", 0, 0, 0.2855], ["H", "3c", 0.6553, 0, 0.7303], ["Si", "2b", "1/3", "2/3", 0.3819], ["O", "1a", 0, 0, 0.1518], ["O", "2b", "1/3", "2/3", 0.1602], ["O", "3c", 0.5135, 0, 0.4662], ["O", "3c", 0.6657, 0, 0.864]], "relaxed_in": "r²SCAN+U+rVV10 (U = 2.4 eV on Ni)", "starting_structure": "a calculated one from the Materials Project"}, "values": {"filled_shells": {"Ni 3d": {"electrons_per_atom": 8.2, "centre_eV": -2.45, "lower_mark_eV": -5.5, "upper_mark_eV": -1.0}, "H 1s": {"electrons_per_atom": 0.3, "centre_eV": -6.88, "lower_mark_eV": -8.0, "upper_mark_eV": -3.4}, "Si 3p": {"electrons_per_atom": 0.9, "centre_eV": -6.69, "lower_mark_eV": -9.1, "upper_mark_eV": -4.0}, "O 2p": {"electrons_per_atom": 5.2, "centre_eV": -4.52, "lower_mark_eV": -7.8, "upper_mark_eV": -1.6}}, "shares_within_0.3_eV_of_the_valence_band_top_percent": {"O 2p": 68, "Ni 3d": 31, "the rest": 1}, "shares_within_0.3_eV_of_the_conduction_band_bottom_percent": {"H 1s": 26, "O 2p": 4, "Si 3p": 2, "Ni 3d": 1, "the rest": 68}, "shares_of_the_highest_filled_state_percent": {"O 2p": 68, "Ni 3d": 31, "the rest": 1}, "shares_of_the_lowest_empty_state_percent": {"H 1s": 25, "O 2p": 2, "Si 3p": 1, "the rest": 72}, "other_spins_edge_below_the_valence_band_top_eV": 0.93, "other_spins_edge_above_the_conduction_band_bottom_eV": 0.09, "top_and_bottom_have_opposite_spins": false}, "ground_state": {"method": "r²SCAN+U+rVV10", "program": "our DFT code", "energy_above_hull_meV_per_atom": 0, "magnetic_order": "ferromagnetic", "kind_of_order_is_decided_in_this_method": false}, "notes_on_the_results": {"notes": ["The rest of the states lies in shells that aren't named, such as most elements' outer s, or in no orbital, as between the atoms. At the conduction-band bottom it is so large that the named shells are a poor description. Most metals' empty p shells aren't projected on, so their neighbours' counts and shares take in part of that weight.", "The remaining notes are on the crystal's structure and ground state.", "The magnetic order is undecided, since the lowest states are too close to rank with confidence."]}, "run_times": {"this_property": ["Our DFT code, r²SCAN+U+rVV10 single point with density of states (18 atoms, 144 k-points, 1,152-point k-mesh for the density of states, spin-polarised): 79 s on 16 vCPUs (Intel Xeon)."]}}